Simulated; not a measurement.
{"formula": "Rb3Ga2F9", "space_group": "P6_3/mmc", "property": "relaxed structure and formation energy", "method": {"name": "r²SCAN", "program": "dft", "known_error": "On oxides and halides in our tests, it missed measured formation enthalpies by 0.07 eV per atom and volumes by 1% on average. Its competing phases and elements may have used any of our builds. Put on one zero, their energies agreed within 0.13 meV per atom in nine of ten, but about one magnetic run in fifty ended in another state."}, "notes": ["A learned potential took the relaxation's first steps, and DFT finished it. No distortion of lower symmetry was looked for, except any that an order of spins or orbitals brings, so the crystal may be unstable against one.", "The hull is built from a list of measured and predicted phases of these elements, in the same method. Most of those were relaxed by a learned potential and then loosely by DFT, which in a few left the potential's cell as it was.", "A label such as Rb1 counts that element's sites, in the structure's order.", "The formation energy is relative to bcc Rb, α-Ga and F₂ molecules.", "Our list of phases has no other structure of this formula, so none was compared.", "The gap of a halide in r²SCAN is typically 25 to 35% too narrow, by our tests."], "values": {"formation_energy_eV_per_atom": -3.014, "energy_above_hull_meV_per_atom": 28, "cohesive_energy_eV_per_atom": 4.14, "band_gap_eV": 6.95, "gap_is_direct": true, "least_direct_gap_eV": 6.95, "density_g_per_cm3": 3.96, "volume_Å3_per_atom": 16.99, "magnetic_order": "none", "dimensions_of_bonding": 3, "is_polar": false, "nearest_neighbours_Å": {"Ga–F": 1.82, "Rb–F": 2.98}, "neighbours": {"Rb1": "12 F (6 at 2.98 and 6 at 3.02 Å) [RbF₁₂ anticuboctahedron]", "Rb2": "12 F (6 at 3.03, 3 at 3.07 and 3 at 3.35 Å) [RbF₁₂ cuboctahedron]", "Ga": "6 F (3 at 1.82 and 3 at 2.00 Å)", "F1": "2 Ga at 2.00 Å (89° apart) and 4 Rb (2 at 3.02 and 2 at 3.35 Å)", "F2": "1 Ga at 1.82 Å and 4 Rb (1 at 2.98, 2 at 3.03 and 1 at 3.07 Å)"}, "shortest_distances_of_other_pairs_Å": {"Ga–Ga": 2.79, "Rb–Ga": 3.53}, "lowest_mixture_of_other_formulas": [{"formula": "Rb2GaF5", "space_group": "Pnma", "share_of_atoms": 0.571, "formation_energy_eV_per_atom": -3.056, "structure_is_by_analogy": true}, {"formula": "RbGaF4", "space_group": "Pmmn", "share_of_atoms": 0.429, "formation_energy_eV_per_atom": -3.024, "structure_is_by_analogy": true}], "energy_above_that_mixture_meV_per_atom": 28}, "structure": {"cell": {"a": 6.015, "c": 15.183}, "sites": [["Rb", "2b", 0, 0, 0.25], ["Rb", "4f", "1/3", "2/3", 0.0746], ["Ga", "4f", "1/3", "2/3", 0.658], ["F", "6h", 0.529, 0.058, 0.25], ["F", "12k", 0.1817, 0.3634, 0.5986]], "relaxed_in": "r²SCAN", "before_relaxation": {"source": "a calculated one from the Alexandria database", "space_group": "P6_3/mmc", "cell": {"a": 6.152, "c": 15.587}, "sites": [["Rb", "2b", 0, 0, 0.25], ["Rb", "4f", "1/3", "2/3", 0.0734], ["Ga", "4f", "1/3", "2/3", 0.6585], ["F", "6h", 0.5298, 0.0596, 0.25], ["F", "12k", 0.1829, 0.3658, 0.5996]]}}, "notes_on_the_results": {"notes": ["Through its 6 F, Ga shares a face with 1 Ga. That count leaves out Rb.", "No moments survive from a start with parallel spins.", "The band gap is direct, at Γ."]}, "run_times": {"relaxation_and_ground_state": ["The learned potential PET-MAD, first guess at the structure, which DFT may not use (28 atoms): 13 s on 4 vCPUs (Intel Xeon).", "r²SCAN single point, 2 runs (28 atoms): 26 s (108 k-points) and 38 s (32 k-points, spin-polarised) on 4 vCPUs (Intel Xeon).", "r²SCAN relaxation (28 atoms, 32 k-points, 6 steps): 8 s on 16 vCPUs (Intel Xeon).", "r²SCAN single point with band energies (28 atoms, 32 k-points, bands at 40 k-points): 15 s on 16 vCPUs (Intel Xeon).", "r²SCAN single point with band energies (28 atoms, 32 k-points, bands at 3 k-points): 14 s on 4 vCPUs (Intel Xeon).", "Together these used 12 vCPU-minutes."]}}